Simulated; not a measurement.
{"material": "amorphous SiO₂/largely crystalline HfO₂ with an oxide layer of 75% Y and 25% Nb", "family": "dipole layers between amorphous silica and largely crystalline hafnia", "design": {"dopant": "Nb", "codopant": "Y", "share": 75}, "added_cations_1e14_per_cm2": {"Nb": 1.81, "Y": 5.44}, "method": "Learned potentials made this structure. NEP89 quenched the two films, and PET-MAD relaxed them, and then, with every mass set to 25 u, melted the middle of the stack at 5000 K, held it at 3200 K for 4.5 ps, cooled it to 1400 K in 9 ps and then to 100 K, and relaxed it. r²SCAN at 500 eV (PAW, Γ point, dipole correction) then relaxed it for up to 12 steps, towards 0.12 eV/Å. Atoms tagged 0 stayed where the potentials put them, and those tagged 2 moved as one body. The undoped stacks' and crystalline oxides' values were calculated beforehand in the DFT code, with the same PAW files. A threshold shift is the vacuum step of a blank, which is the same stack with a layer of HfO₂, less this stack's.", "check_against_measurements": "This method missed its check: for six elements, differences between mean shifts were 0.32 V off, where 0.25 was allowed and predicting no change gives 0.44. That supports a large change's direction, and not its size. The other quantities are unchecked. No measured shift was compared for Nb. Measured with Y alone, in other stacks: −0.14 V for 0.1 nm of its oxide, and −0.22 V for 0.7 nm (Zheng et al., IEEE Transactions on Electron Devices, 2022).", "limits": "There is no silicon channel, gate metal or fixed charge, and the layer was put at the interface by hand. The potentials have no explicit long-range electrostatics. PET-MAD's energies favour large dipoles more than r²SCAN's do, so it probably exaggerates differences between layers. The slab's free faces can set its gap. The melt's height is fixed by an assumed volume for each oxide, which the added thickness mostly repeats.", "note": "This is one small glass. Its step scatters from glass to glass by 0.6 to 1.2 V, depending on the layer, so only the mean of many is a prediction. A state's shares are as the DFT code divides it among the atoms, and another division would give other shares.", "zero_of_the_shifts": "The blank only adds HfO₂ to HfO₂, which should shift nothing, yet its vacuum step lies 0.26 ± 0.05 V from that of the stack with no layer, for an unknown cause. So the zero of these shifts is unsure by about that much, and those from the blank were mostly more negative than the measured ones.", "threshold_shift_of_all_cells_V": {"mean": -0.374, "standard_error": 0.071, "cells": 128, "mean_from_the_stack_with_no_layer": -0.109}, "r2SCAN": {"vacuum_step_hafnia_less_silica_eV": -2.271, "slab_gap_eV": 3.741, "highest_filled_state_shares": {"Si": 0.01, "O": 0.93, "Hf": 0.04, "Y": 0.01, "Nb": 0.0}, "lowest_empty_state_shares": {"Si": 0.0, "O": 0.33, "Hf": 0.08, "Y": 0.04, "Nb": 0.54}, "threshold_shift_V": 0.188, "largest_force_left_eV_per_angstrom": 0.096, "dopants": {"Nb": {"effective_coordination_number": 4.78, "oxygen_bond_angstrom": 1.936, "share_of_its_oxygens_on_Si": 0.2, "share_of_its_oxygens_on_Hf": 0.5}, "Y": {"effective_coordination_number": 5.26, "oxygen_bond_angstrom": 2.302, "share_of_its_oxygens_on_Si": 0.28, "share_of_its_oxygens_on_Hf": 0.69}}, "Si_O_Si_bridges": 42, "oxygens_on_one_Si": 12, "O_O_bonds": 0}, "structure_from_the_learned_potentials": {"cell_angstrom": [10.5, 10.5, 29.0], "elements": "Si Si Si O O Si O Si O O O O O Si O Si O Si O O O Si O O Si O O O O O Si Si Si O Si Si O Si O O O O Si O Si O O O O O Si Si O O O Si Si O O O Si O O Si O O O O O O O O Hf O O O Hf O O O O O O O O O O O Hf Hf O O O O Hf O Hf Hf Hf Hf Hf O O O O Hf O Hf O Hf Hf O O O O Hf O O Hf O Hf Hf Hf O O Hf Hf O Hf Hf O O O O Hf O O O O O O O O O O O O O Y O O O Y O O Nb O O Y Nb Y O O Y O Y", "tags": "1000001001111010101000100000111111001100000110100011111111101111011010001222122122122221111112211121212112121222112111222112211122122121112212211111111111111111111111", "positions_angstrom": [[4.514, 3.623, 13.515], [4.351, 6.326, 8.599], [2.448, 8.462, 7.75], [2.838, 4.144, 5.91], [7.627, 9.33, 5.052], [5.653, 1.527, 7.499], [5.213, 0.659, 8.802], [7.677, 0.293, 5.746], [6.146, 0.677, 6.18], [1.173, 4.78, 12.681], [10.45, 9.983, 14.248], [3.902, 6.412, 10.133], [5.557, 7.044, 12.016], [7.079, 5.138, 5.852], [0.63, 10.469, 11.063], [1.261, 4.443, 6.16], [1.756, 4.067, 10.2], [0.442, 7.311, 6.1], [4.521, 9.0, 10.427], [1.574, 8.473, 6.366], [0.241, 3.421, 5.358], [9.214, 2.897, 5.675], [7.279, 5.004, 11.51], [8.537, 1.519, 5.016], [8.112, 7.9, 5.682], [5.745, 7.101, 8.44], [7.882, 7.853, 7.303], [10.353, 6.924, 7.551], [9.538, 4.293, 9.842], [7.527, 6.772, 13.659], [0.115, 7.645, 9.021], [9.602, 10.21, 10.438], [6.526, 5.91, 12.681], [0.581, 6.294, 9.777], [7.291, 6.694, 8.292], [4.309, 4.074, 6.588], [0.418, 0.711, 16.67], [0.106, 0.903, 15.03], [3.362, 9.729, 8.098], [4.557, 2.524, 6.901], [8.149, 4.062, 5.291], [8.451, 0.153, 7.164], [8.473, 1.536, 8.033], [9.612, 8.768, 9.612], [4.059, 10.24, 9.462], [7.405, 5.312, 7.444], [1.473, 8.503, 9.008], [3.285, 7.091, 7.664], [7.002, 2.208, 8.102], [9.685, 7.836, 5.248], [4.196, 7.577, 11.246], [8.621, 5.386, 10.67], [8.13, 6.536, 9.632], [3.561, 4.023, 12.267], [9.555, 6.108, 11.755], [10.363, 5.612, 13.055], [2.005, 0.727, 11.508], [9.13, 0.966, 9.453], [1.639, 2.23, 11.935], [4.376, 4.826, 8.023], [2.041, 3.777, 11.765], [5.712, 4.764, 13.55], [6.731, 2.192, 16.622], [0.574, 4.734, 9.326], [0.984, 4.418, 7.779], [3.066, 0.712, 10.288], [1.378, 1.831, 14.687], [9.368, 2.627, 7.273], [8.629, 9.962, 11.69], [7.318, 6.586, 5.118], [1.026, 5.926, 5.522], [5.529, 4.662, 5.663], [3.151, 9.836, 20.002], [3.736, 6.408, 22.162], [6.223, 1.162, 23.921], [3.736, 9.908, 22.164], [8.99, 6.308, 19.749], [6.265, 6.409, 21.964], [1.018, 6.404, 21.985], [9.178, 2.728, 18.02], [6.222, 4.66, 23.918], [3.423, 1.154, 23.982], [3.54, 9.206, 14.875], [8.663, 8.156, 23.984], [0.977, 4.655, 23.941], [6.223, 8.165, 23.914], [8.992, 2.901, 22.17], [3.399, 6.469, 15.875], [8.094, 9.984, 20.123], [5.711, 6.603, 19.52], [3.844, 6.471, 18.495], [4.67, 4.868, 20.32], [3.927, 3.719, 15.034], [6.265, 9.915, 21.96], [2.274, 6.405, 23.565], [9.789, 8.14, 20.394], [2.676, 6.222, 20.181], [7.645, 8.39, 17.412], [10.11, 1.153, 22.464], [0.125, 1.256, 18.529], [7.516, 9.906, 23.549], [4.614, 8.162, 20.382], [1.019, 9.906, 21.984], [3.996, 1.196, 20.417], [9.667, 4.569, 20.374], [2.274, 2.904, 23.564], [7.297, 8.085, 19.604], [10.107, 4.653, 22.467], [8.419, 8.188, 15.62], [7.515, 6.406, 23.551], [2.274, 9.906, 23.565], [8.992, 9.904, 22.168], [1.743, 8.105, 17.077], [3.993, 10.084, 18.26], [6.267, 2.904, 21.962], [3.36, 3.028, 19.715], [6.238, 9.709, 16.961], [4.573, 2.825, 18.086], [7.515, 2.902, 23.55], [3.423, 8.155, 23.981], [4.854, 4.658, 22.445], [8.378, 3.012, 16.204], [8.926, 6.205, 15.312], [1.02, 2.9, 21.982], [3.738, 2.907, 22.166], [0.507, 8.41, 18.671], [5.56, 0.988, 17.696], [7.293, 5.254, 19.465], [4.853, 8.159, 22.443], [4.855, 1.158, 22.444], [6.064, 7.006, 17.475], [0.978, 8.157, 23.942], [8.661, 4.652, 23.982], [9.238, 7.071, 17.914], [10.108, 8.156, 22.467], [9.109, 9.758, 18.375], [9.452, 1.133, 20.322], [1.841, 2.235, 18.592], [0.979, 1.157, 23.942], [8.665, 1.152, 23.983], [2.11, 4.405, 20.292], [8.993, 6.405, 22.172], [3.422, 4.657, 23.98], [6.876, 0.877, 19.364], [6.062, 9.993, 13.816], [2.952, 7.727, 12.222], [7.68, 4.899, 16.157], [9.383, 4.733, 14.012], [1.766, 8.615, 13.723], [4.335, 0.995, 15.862], [2.656, 4.402, 17.278], [1.012, 6.306, 18.812], [4.804, 4.932, 16.618], [4.874, 2.039, 13.333], [2.776, 0.019, 12.794], [1.802, 6.053, 16.982], [1.278, 10.232, 19.179], [2.021, 8.151, 20.091], [4.141, 8.4, 16.8], [4.454, 0.268, 14.075], [8.05, 3.077, 19.982], [0.256, 5.592, 16.15], [9.171, 1.684, 14.967], [2.594, 2.346, 16.34], [0.079, 7.018, 13.885], [8.182, 9.162, 13.567]]}, "structure_after_r2SCAN": {"cell_angstrom": [10.5, 10.5, 29.0], "elements": "Si Si Si O O Si O Si O O O O O Si O Si O Si O O O Si O O Si O O O O O Si Si Si O Si Si O Si O O O O Si O Si O O O O O Si Si O O O Si Si O O O Si O O Si O O O O O O O O Hf O O O Hf O O O O O O O O O O O Hf Hf O O O O Hf O Hf Hf Hf Hf Hf O O O O Hf O Hf O Hf Hf O O O O Hf O O Hf O Hf Hf Hf O O Hf Hf O Hf Hf O O O O Hf O O O O O O O O O O O O O Y O O O Y O O Nb O O Y Nb Y O O Y O Y", "tags": "1000001001111010101000100000111111001100000110100011111111101111011010001222122122122221111112211121212112121222112111222112211122122121112212211111111111111111111111", "positions_angstrom": [[4.33, 3.685, 13.409], [4.351, 6.326, 8.599], [2.448, 8.462, 7.75], [2.838, 4.144, 5.91], [7.627, 9.33, 5.052], [5.653, 1.527, 7.499], [5.211, 0.665, 8.814], [7.677, 0.293, 5.746], [6.146, 0.677, 6.18], [0.982, 4.575, 12.872], [10.265, 9.969, 14.101], [3.868, 6.418, 10.122], [5.444, 7.087, 12.042], [7.079, 5.138, 5.852], [0.543, 10.435, 11.0], [1.261, 4.443, 6.16], [1.556, 4.121, 10.242], [0.442, 7.311, 6.1], [4.453, 9.024, 10.453], [1.574, 8.473, 6.366], [0.241, 3.421, 5.358], [9.214, 2.897, 5.675], [7.093, 4.997, 11.435], [8.537, 1.519, 5.016], [8.112, 7.9, 5.682], [5.745, 7.101, 8.44], [7.882, 7.853, 7.303], [10.353, 6.924, 7.551], [9.383, 4.272, 9.72], [7.44, 6.749, 13.593], [0.087, 7.653, 9.007], [9.53, 10.202, 10.37], [6.411, 5.916, 12.638], [0.401, 6.298, 9.813], [7.291, 6.694, 8.292], [4.309, 4.074, 6.588], [0.146, 0.815, 16.469], [-0.147, 0.925, 14.822], [3.362, 9.729, 8.098], [4.557, 2.524, 6.901], [8.149, 4.062, 5.291], [8.451, 0.153, 7.164], [8.473, 1.536, 8.033], [9.571, 8.794, 9.517], [4.038, 10.256, 9.454], [7.405, 5.312, 7.444], [1.481, 8.451, 9.022], [3.285, 7.091, 7.664], [7.002, 2.208, 8.102], [9.685, 7.836, 5.248], [4.096, 7.59, 11.234], [8.494, 5.316, 10.641], [8.085, 6.557, 9.67], [3.392, 4.12, 12.174], [9.436, 5.79, 11.839], [10.157, 5.407, 13.213], [1.902, 0.721, 11.395], [9.113, 1.001, 9.449], [1.544, 2.207, 11.845], [4.376, 4.826, 8.023], [1.862, 3.773, 11.773], [5.567, 4.782, 13.523], [6.437, 2.375, 16.17], [0.431, 4.751, 9.285], [0.984, 4.418, 7.779], [2.994, 0.732, 10.21], [1.115, 1.868, 14.463], [9.368, 2.627, 7.273], [8.514, 9.937, 11.577], [7.318, 6.586, 5.118], [1.026, 5.926, 5.522], [5.529, 4.662, 5.663], [2.856, 10.135, 19.757], [3.305, 6.686, 21.945], [5.792, 1.44, 23.704], [3.305, 10.186, 21.947], [8.649, 6.54, 19.501], [5.834, 6.687, 21.748], [0.587, 6.682, 21.769], [8.842, 2.9, 17.673], [5.791, 4.938, 23.702], [2.992, 1.432, 23.765], [3.305, 9.277, 14.749], [8.232, 8.434, 23.768], [0.546, 4.933, 23.725], [5.792, 8.443, 23.698], [8.561, 3.179, 21.953], [3.179, 6.539, 15.746], [7.787, 10.214, 19.872], [5.33, 6.857, 19.34], [3.4, 6.85, 18.368], [4.266, 5.168, 20.089], [3.666, 3.829, 14.893], [5.834, 10.193, 21.744], [1.843, 6.684, 23.348], [9.423, 8.393, 20.15], [2.248, 6.486, 20.039], [7.308, 8.601, 17.209], [9.679, 1.431, 22.248], [-0.208, 1.482, 18.267], [7.084, 10.184, 23.332], [4.297, 8.467, 20.181], [0.588, 10.184, 21.767], [3.584, 1.517, 20.175], [9.288, 4.807, 20.152], [1.843, 3.182, 23.348], [6.973, 8.309, 19.371], [9.676, 4.931, 22.25], [8.159, 8.335, 15.463], [7.084, 6.684, 23.335], [1.843, 10.184, 23.349], [8.561, 10.182, 21.951], [1.446, 8.237, 16.874], [3.742, 10.33, 18.044], [5.836, 3.182, 21.745], [3.013, 3.359, 19.351], [5.942, 9.889, 16.678], [4.488, 3.057, 17.891], [7.084, 3.181, 23.334], [2.992, 8.434, 23.764], [4.423, 4.936, 22.229], [8.134, 3.19, 15.794], [8.753, 6.358, 15.426], [0.589, 3.178, 21.766], [3.307, 3.185, 21.949], [0.247, 8.661, 18.466], [5.315, 1.225, 17.364], [6.921, 5.494, 19.293], [4.422, 8.437, 22.226], [4.424, 1.436, 22.228], [5.711, 7.202, 17.306], [0.548, 8.435, 23.725], [8.23, 4.931, 23.766], [8.819, 7.105, 17.588], [9.677, 8.434, 22.25], [8.797, 9.928, 18.128], [9.121, 1.384, 20.077], [1.504, 2.46, 18.29], [0.548, 1.435, 23.725], [8.234, 1.43, 23.767], [1.741, 4.638, 20.09], [8.562, 6.683, 21.956], [2.99, 4.935, 23.763], [6.605, 1.104, 19.07], [5.81, 10.056, 13.639], [2.821, 7.709, 12.178], [7.312, 5.077, 16.064], [9.165, 4.604, 14.256], [1.559, 8.571, 13.634], [3.98, 1.141, 15.68], [2.577, 4.551, 17.349], [0.62, 6.578, 18.694], [4.789, 4.984, 16.359], [4.662, 2.105, 13.221], [2.632, -0.003, 12.676], [1.676, 6.177, 16.926], [0.982, 10.486, 18.933], [1.687, 8.455, 19.927], [3.858, 8.549, 16.68], [4.204, 0.327, 13.922], [7.699, 3.316, 19.68], [0.114, 5.593, 16.195], [8.906, 1.672, 14.73], [2.27, 2.515, 16.09], [-0.127, 6.871, 13.939], [7.897, 9.218, 13.42]]}, "run_times": ["melt and quench of 2 cells with the learned potential PET-MAD, 64 runs (166 atoms): 2,129 to 5,341 s each on 4 vCPUs (AMD EPYC, Intel Xeon).", "r²SCAN relaxation, 128 runs (166 atoms): 112 to 781 s each on 16 vCPUs (AMD EPYC, Intel Xeon).", "HSE06 single point, 4 runs (166 atoms): 390 to 720 s each on 16 vCPUs (AMD EPYC, Intel Xeon)."]}